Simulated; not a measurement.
{"formula": "Bi11O16(PO4)", "space_group": "P1", "property": "effective masses", "method": {"name": "r²SCAN without spin–orbit coupling or phonons, as the bare bands' conductivity masses, averaged over each edge's carriers at 300 K", "program": "The DFT code and BoltzTraP2 26.3.1"}, "notes": ["A carrier's mass is the harmonic mean over directions.", "The distance to the next band is the least at one k-point, among the states within 0.1 eV of the edge.", "Spin–orbit coupling on its heavy atoms can change the masses markedly.", "Coordinates of k are in the reciprocal axes of the conventional cell.", "The remaining notes are on the crystal's structure and ground state.", "The gap in r²SCAN is typically 20 to 30% too narrow, by our tests."], "caution": "Some of these results are doubtful; see the notes after them.", "values": {"electron_mass_mₑ": 6.1, "electron_masses_by_direction_mₑ": {"at 14° from [101]": 2.9, "at 18° from [011]": 12, "at 4° from [11−1]": 16}, "electron_density_of_states_mass_mₑ": 6.4, "effective_density_of_conduction_states_at_300_K_per_cm3": 4.1e+20, "conduction_bottom_at": "near k = (0.42, 0.4, −0.38)", "distance_to_the_next_conduction_band_eV": 1.55, "hole_mass_mₑ": 7.4, "hole_masses_by_direction_mₑ": {"at 11° from [1−11]": 4.8, "at 8° from [10−1]": 7.2, "at 6° from [111]": 17}, "hole_density_of_states_mass_mₑ": 7.7, "effective_density_of_valence_states_at_300_K_per_cm3": 5.4e+20, "valence_top_at": "near k = (0.1, −0.37, 0.57)", "distance_to_the_next_valence_band_eV": 0.08}, "structure": {"cell": {"a": 8.931, "b": 8.895, "c": 8.702, "alpha": 109.94, "beta": 109.32, "gamma": 107.7}, "sites": [["Bi", "1a", 0, 0, 0], ["Bi", "1a", -0.0294, 0.4517, 0.1477], ["Bi", "1a", 0.2989, 0.794, 0.0704], ["Bi", "1a", 0.3841, 0.1803, 0.5112], ["Bi", "1a", 0.4128, 0.4493, 0.2711], ["Bi", "1a", 0.4685, 0.1382, 0.8995], ["Bi", "1a", 0.632, 0.9368, 0.5653], ["Bi", "1a", 0.6336, 0.632, 0.9285], ["Bi", "1a", 0.7802, 0.1137, 0.2935], ["Bi", "1a", 0.8839, 0.5546, 0.6445], ["Bi", "1a", 0.935, 0.8006, 0.4237], ["P", "1a", 0.1592, 0.2989, 0.7527], ["O", "1a", 0.1708, 0.2305, 0.5638], ["O", "1a", 0.1401, 0.7916, 0.8263], ["O", "1a", 0.1989, 0.1814, 0.8401], ["O", "1a", 0.1367, 0.3125, 0.1983], ["O", "1a", 0.2302, 0.0268, 0.2115], ["O", "1a", 0.2985, 0.5001, 0.8931], ["O", "1a", 0.3574, 0.9814, 0.6026], ["O", "1a", 0.3976, 0.6869, 0.3682], ["O", "1a", 0.497, 0.4245, 0.5189], ["O", "1a", 0.5144, 0.9451, 0.053], ["O", "1a", 0.5538, 0.0882, 0.4372], ["O", "1a", 0.5559, 0.336, 0.8014], ["O", "1a", 0.7209, 0.8975, 0.3625], ["O", "1a", 0.7474, 0.5858, 0.1489], ["O", "1a", 0.78, 0.7114, 0.5453], ["O", "1a", 0.7567, 0.1936, 0.023], ["O", "1a", 0.8691, 0.6828, 0.8964], ["O", "1a", 0.8655, 0.9461, 0.1493], ["O", "1a", 0.9683, 0.2717, 0.6962], ["O", "1a", 0.9771, 0.5529, 0.4062]], "relaxed_in": "r²SCAN", "starting_structure": "a calculated one from the Materials Project"}, "ground_state": {"method": "r²SCAN", "program": "dft", "energy_above_hull_meV_per_atom": 65, "magnetic_order": "none", "kind_of_order_is_decided_in_this_method": false}, "notes_on_the_results": {"notes": ["The remaining notes are on the crystal's structure and ground state.", "The crystal's relaxation moved far from the starting structure.", "A rougher run with a net moment of 2 μB held in the primitive cell lay 19.3 meV per atom lower, so a state with moments probably lies lower."], "on_the_method": {"known_error": "We have no test on bands as narrow as its electrons' and holes', whose masses depend strongly on the functional, and whose real carriers often hop as small polarons."}}, "run_times": {"this_property": ["r²SCAN single point with band energies, 5 runs (32 atoms, 3×3×3 k-mesh): from 26 s (bands at 2 k-points) to 5.6 min (bands at 320 k-points) on 16 vCPUs, summing to 12 min.", "BoltzTraP2, band interpolation and Boltzmann transport (32 atoms, 7 bands, 320 irreducible k-points): 3 s on 4 vCPUs (Intel Xeon).", "Together these used 3.3 vCPU-hours."]}}